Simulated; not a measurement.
{"step": "Al(CH3O)(CH3)2* → Al(CH3)2* + CH3O*", "face": "D0₂₃-ZrAl₃(110)", "about": "Part of a network of reactions for the thermal atomic layer deposition of ZrAl3 on itself. The slab was cut from the crystal at rev-vdW-DF2's lattice (a = 4.007, c = 17.296 Å), and is 8.6 Å thick, with its lowest 57% of atoms held and Al outermost. In rev-vdW-DF2 it had the lowest surface energy of 26 endings of 5 low-index faces that aren't polar, each in its smallest cell, at chemical potentials midway between those of the film's equilibria with its two neighbouring solids. In rev-vdW-DF2's tests of this slab with Cl, CO and an adatom, a finer k-mesh than the energies' moved an energy of adsorption by up to 0.03 eV (1.9%), a wider cell (where the site was the same) by 0.01 eV (0.7%), and more held layers by 0.05 eV (3.6%), where the percentages are of those energies' mean size. The film is taken to be this form of the crystal, though it may grow in another, or be amorphous.", "method": "Plane-wave PAW DFT in our DFT code. rev-vdW-DF2 made the structures and vibrations, from starts that learned potentials proposed, and r²SCAN+rVV10, optB88-vdW and RPBE are single points on those structures. optB88-vdW is close kin to rev-vdW-DF2, so their agreement shows little, and RPBE has no dispersion, so it binds large fragments too weakly. A star marks what is adsorbed. Each fragment is alone in its cell on a clean face, where a film that grows is crowded and rough. Energies are electronic, with no zero-point energy unless they say so. The slab is Al66Zr18, with its lowest 48 atoms held, in a cell of 1.47 nm² by 25 Å, with a dipole correction. Its k-mesh is 2×2 shifted for structures and 3×3 shifted for energies, which are extrapolated from a Gaussian smearing of 0.2 eV. Each energy had a search for lower electronic states. rev-vdW-DF2's also tested for a magnet, and the other methods have spin only where it found one. Wavenumbers are with the slab held still, so by the reduced mass the stretch of a bond to one of its atoms is too low, by up to about half where that atom is much the lighter. Reactants and products are each at their lowest found, and apart, from runs that aren't among those timed here. Free molecules and solids were relaxed in rev-vdW-DF2 too, in cells and meshes of their own, and each method has one cutoff for them and the slab. Atoms count as bonded within 1.22 times the sum of their covalent radii plus 0.1 Å, and hollows of different stacking aren't told apart.", "search": "The learned potential PET-MAD began 18 scans and 40 guesses with the bonds half made, and refined the lowest, which it also tried at 24 other places. Another learned potential climbed from 32 copies of the lowest tops. DFT tried 3 of the lowest paths, and a lower one may exist. Moves between sites and conformers are taken to be faster than the step. One calculator jumped between all these structures, which is the likely cause of any warning on its trajectory's energy.", "known_errors": ["Against 15 barriers of small molecules on Ru, Rh, Ir and NiAl, derived from measurements (three are those of functionals that match molecular beams, one of them RPBE), the mean absolute error was 0.41 eV (46% of the mean size) in rev-vdW-DF2, 0.50 (55%) in r²SCAN+rVV10, 0.35 (39%) in optB88-vdW and 0.16 (18%) in RPBE. On average rev-vdW-DF2 put the 7 from the gas 0.56 eV (77%) too low, the 5 splittings on the surface 0.29 eV (31%) too low and the 3 recombinations 0.28 eV (22%) too high. In rev-vdW-DF2, 29 differences between them of over 0.2 eV (0.87 on average) were 58% off, and 86% had the right sign. So rev-vdW-DF2 missed our pass mark (0.2 eV and 25%, with differences under 50% off and 85% right in sign). RPBE met it. Trends between faces are barely tested. No measured case had a halogen, a precursor or a large ligand, or was on Mo or a silicide.", "In all 26 whole reactions that were checked against tabulated enthalpies (of metal halides, carbonyls and RuO₄), all four methods put the way from the gaseous precursor to the film too far uphill, by a mean 1.6 to 1.9 eV a molecule (47% to 57% of the mean size). Their spread doesn't show this error, and how it's shared among the steps is unknown.", "A random 162 steps were searched again on PET-MAD alone, about three times as hard and from another seed. In rev-vdW-DF2 its top was over 0.1 eV lower (about 14% of a typical barrier) in 24, and that much higher in 11. Only 10 of the lower ones were converged saddles that lead to the products, and those were at most 0.5 eV lower.", "As a test of the program alone, VASP made r²SCAN+rVV10 single points on the same structures for 1099 steps of smaller fragments without spin. Its barriers differed from our DFT code's by a mean 0.004 eV (0.6% of their mean size), and by at most 0.03."], "outcome": "The top is a saddle that was converged on DFT's forces, with a negative curvature along its mode. DFT relaxations from its two sides gave the structures before and after it. Those could stop at 0.05 eV/Å, so either may be a shelf and no true minimum.", "top_above_the_reactants_eV": {"rev-vdW-DF2": 0.56, "r²SCAN+rVV10": 0.66, "optB88-vdW": 0.56, "RPBE": 0.61, "range": "0.10 eV, 17% of their mean size (0.10 eV without RPBE)"}, "top_above_the_free_molecule_eV": {"rev-vdW-DF2": -1.38, "r²SCAN+rVV10": -1.5, "optB88-vdW": -1.38, "RPBE": -0.35, "range": "1.15 eV, 100% of their mean size (0.12 eV without RPBE)", "signs": "agree"}, "reaction_energy_eV": {"rev-vdW-DF2": 0.17, "r²SCAN+rVV10": 0.18, "optB88-vdW": 0.22, "RPBE": 0.09, "range": "0.13 eV, 79% of their mean size (0.05 eV without RPBE)", "signs": "agree"}, "rates": {"about": "By transition-state theory, at kT/h over the highest in free energy of the top and the two sides, with no tunnelling, diffusion or count of equivalent paths. Where two fragments meet, a constant is per site, and is to be multiplied by both coverages. The adsorbate's atoms vibrate harmonically on a rigid slab, with imaginary modes and those under 50 cm⁻¹ raised to that, which understates the entropy of what is loosely bound.", "°C": [200, 300, 400], "forward": {"rev-vdW-DF2_zero_point_change_to_the_top_eV": -0.03, "rev-vdW-DF2_prefactor_over_the_top_at_300_°C_per_s": "3.7e+12", "log10_rate_constant_per_s": {"rev-vdW-DF2": [6.8, 7.9, 8.6], "r²SCAN+rVV10": [5.8, 7.0, 7.8], "optB88-vdW": [6.9, 7.9, 8.6], "RPBE": [6.4, 7.5, 8.2], "range": [1.1, 0.9, 0.8], "range_without_RPBE": [1.1, 0.9, 0.8]}}, "backward": {"rev-vdW-DF2_zero_point_change_to_the_top_eV": 0.0, "rev-vdW-DF2_prefactor_over_the_top_at_300_°C_per_s": "2.0e+12", "log10_rate_constant_per_s": {"rev-vdW-DF2": [8.1, 8.9, 9.4], "r²SCAN+rVV10": [7.2, 8.1, 8.7], "optB88-vdW": [8.7, 9.4, 9.8], "RPBE": [6.8, 7.8, 8.4], "range": [1.9, 1.6, 1.4], "range_without_RPBE": [1.5, 1.3, 1.1]}}, "from_the_gas": {"about": "Of an ideal gas that is trapped at every collision, and then either leaves or takes this step, on 15 sites a nm².", "collisions_per_site_and_s_at_10_Pa": [8600.0, 7800.0, 7200.0], "log10_chance_per_collision": {"rev-vdW-DF2": [0.0, 0.0, 0.0], "r²SCAN+rVV10": [0.0, 0.0, 0.0], "optB88-vdW": [0.0, 0.0, 0.0], "RPBE": [-2.9, -3.4, -3.7], "range": [2.9, 3.4, 3.7], "range_without_RPBE": [0.0, 0.0, 0.0]}}}, "in_rev-vdW-DF2": {"apart": {"Al(CH3O)(CH3)2*": "Al to 2 Al and 1 Zr; C to 1 Al; O to 1 Al", "Al(CH3)2*": "Al to 3 Al and 1 Zr; C to 1 Al", "CH3O*": "O to 2 Al"}, "along_the_path": {"before": {"eV_against_the_top_on_the_structures_mesh": -0.51, "parting_Al1–O14_Å": 1.88, "bonded": "Al to 3 Al and 1 Zr; C to 1 Al; O to 1 Al"}, "top": {"eV_against_the_top_on_the_structures_mesh": 0.0, "parting_Al1–O14_Å": 2.27, "bonded": "Al to 2 Al and 1 Zr; O to 2 Al"}, "after": {"eV_against_the_top_on_the_structures_mesh": -0.42, "parting_Al1–O14_Å": 3.79, "bonded": "Al to 4 Al and 1 Zr; O to 2 Al"}}, "at_the_top": {"bonds_to_the_slab_Å": {"Al1–Al(s)": [2.75, 2.95], "Al1–Zr(s)": [3.29], "O14–Al(s)": [1.95, 2.07]}, "own_bonds_Å": {"Al1–C2": 2.0, "Al1–C6": 1.99, "Al1–O14": 2.27, "C10–O14": 1.46}, "bader_charge_e": -0.79, "bader_charges_e": {"Al1": 1.69, "C2": -0.69, "C6": -0.69, "C10": 0.4, "O14": -1.48}, "work_function_eV": {"clean": 4.21, "with_it": 3.95}, "d_band_centre_of_the_bonded_atoms_when_clean_eV": 1.24, "largest_move_of_a_slab_atom_Å": 0.2, "wavenumbers_cm-1": "37i 67 80 90 96 120 127 136 143 161 174 225 237 280 342 543 562 593 622 652 685 911 1131 1137 1156 1164 1387 1391 1394 1398 1410 1431 1442 2894 2905 2933 2961 2972 2984 2995 3014 3039", "structure_Å": "Al1 0.00 0.00 1.56; C2 -1.40 -0.58 2.85; H3 -1.09 -0.39 3.89; H4 -1.54 -1.67 2.74; H5 -2.40 -0.13 2.70; C6 1.71 0.32 2.53; H7 1.42 0.79 3.49; H8 2.26 -0.60 2.77; H9 2.41 1.01 2.03; C10 -1.07 2.88 2.49; H11 -1.75 2.19 3.02; H12 -1.62 3.77 2.16; H13 -0.24 3.16 3.15; O14 -0.52 2.20 1.32; Zr(s) -1.00 -1.00 -1.42; Al(s) -1.68 1.45 -0.06; Al(s) 1.61 -1.63 -0.30; Al(s) 0.51 3.40 0.00"}}, "notes": ["No barrier was sought between the gas and its adsorbed state."], "run_times": ["a search for a fragment's poses with the learned potential PET-MAD (98 atoms): 1,052 s on 16 vCPUs (Intel Xeon).", "a search for a step's saddles with the learned potential PET-MAD (98 atoms): 2,163 s on 16 vCPUs (Intel Xeon).", "rev-vdW-DF2 search for a saddle and its ends in our DFT code, with the learned potential PET-MAD choosing the steps (98 atoms): 826 s on 16 vCPUs (AMD EPYC).", "rev-vdW-DF2 relaxation of a slab in our DFT code (84 atoms): 34 s on 16 vCPUs (Intel Xeon).", "rev-vdW-DF2 single point on a slab in our DFT code, with a search for lower electronic states, 3 runs (84 to 98 atoms): 63 to 272 s each on 16 vCPUs (AMD EPYC, Intel Xeon).", "r²SCAN+rVV10 single point on a slab in our DFT code, with a search for lower electronic states, 2 runs (84 to 98 atoms): 99 to 110 s each on 16 vCPUs (AMD EPYC).", "optB88-vdW single point on a slab in our DFT code, with a search for lower electronic states, 2 runs (84 to 98 atoms): 56 to 117 s each on 16 vCPUs (AMD EPYC, Intel Xeon).", "RPBE single point on a slab in our DFT code, with a search for lower electronic states, 2 runs (84 to 98 atoms): 29 to 31 s each on 16 vCPUs (AMD EPYC).", "searches for saddles and their ends with a learned potential, and not DFT (98 atoms): 35 s on one shared H100.", "rev-vdW-DF2 force constants of an adsorbate by finite differences in our DFT code, 3 runs (98 atoms): 449 to 1,049 s each on 16 vCPUs (AMD EPYC, Intel Xeon)."]}